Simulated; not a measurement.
{"material": "amorphous Si₈₇P₁₃ oxide", "nominal_atomic_percent": {"O": 67.37, "P": 4.24, "Si": 28.38}, "how_its_cells_were_made": "The learned potential PET-MAD-S 1.6 cooled 6 melts of about 98 atoms (starting temperature 4200 to 4500 K) at 92 to 99 K/ps, with its pressure corrected to DFT's, to 45% of their starting temperature, and then to 300 K in a few ps. VASP, in r²SCAN+rVV10 without spin, then relaxed each glass's atoms and volume at 0 K. Springs kept the hot anions from pairing. So fast a quench leaves more disorder than a real glass has, and the composition may really crystallise or unmix.", "cells": 6, "density": {"method": "The volume that VASP's r²SCAN+rVV10 gave after the learned potential's quench.", "known_error": "It was 4% from the measured density (root mean square) in 45 oxide glasses and dense films.", "caution": "Some of these results are doubtful; see the notes after them.", "g_per_cm3": 2.22, "notes_on_the_results": {"caution": ["In cells 4, 5 and 6, 9.2 to 15% of the volume lies over 2.2 Å from any atom, where another cell of this glass has 3%. Such holes can put the density, the conductivity and the dielectric constants far under a dense film's."]}}, "thermal_conductivity": {"method": "Calculated by the harmonic theory of Allen and Feldman, in r²SCAN+rVV10 without spin, by our plane-wave PAW DFT code. That relaxed each cell's atoms again at its volume, to 0.003 eV/Å, and found its force constants by perturbation theory, at 500 eV and Γ. They were interpolated to 4×4×4 wavevectors, with the long-ranged forces of the Born charges. A mode's diffusivity sums its couplings to the others by the heat flux, and we gave that sum's delta function a Gaussian's standard deviation of 1.5 to 1.6 meV, which is four spacings of the lower half of the modes. The modes have Bose–Einstein statistics, and the structure is frozen at every temperature. Anharmonicity, the long free paths of sound waves, any electrons' heat and a film's interfaces are left out.", "known_error": "It usually reads low, and it failed its check on films. For about 55 bulk oxide glasses at room temperature, it gave a median 0.8 of the measured value, and 0.65 to 1.1 for eight in ten. About a quarter of those were measured as diffusivities, which we multiplied by our own heat capacities. For 19 oxide and nitride films the median was 0.8 too, but that range was 0.5 to 1.6, and it predicted the changes between one laboratory's films no better than assuming none. In–Zn and In–Ga–Zn oxides read 0.45 to 0.75, and no oxide of Hf or Zr could be checked. Other temperatures are nearly unchecked, and the cold values can be much lower still, as Si₃N₄'s was at 100 K.", "numerical_tests": "In tests on three to fourteen oxide cells each, other k-points, a higher cutoff or HSE06 moved the value at 300 K by under 2%. Twice the atoms moved Al₂O₃'s by 2%, and SiO₂'s by −1 ± 8%. VASP's force constants, with our own sum, agreed within 3% in two cells.", "at_300_k_w_per_m_k": 0.858, "its_standard_error_over_the_cells": 0.04, "by_cell_at_300_k_w_per_m_k": {"1": 0.994, "2": 0.934, "3": 0.928, "4": 0.768, "5": 0.711, "6": 0.815}, "thermal_diffusivity_at_300_k_mm2_per_s": 0.528, "by_temperature_w_per_m_k": {"100 K": 0.426, "150 K": 0.592, "200 K": 0.708, "250 K": 0.794, "300 K": 0.858, "400 K": 0.948, "500 K": 1.0, "600 K": 1.04}}, "minimum_thermal_conductivity": {"method": "Cahill and Pohl's formula, for comparison, with the speeds of sound from Voigt's averages of VASP's r²SCAN+rVV10 elastic constants. For those a learned potential proposed how the ions follow a strain.", "known_error": "For about 75 oxides and nitrides, the value at 300 K was a median 1.0 times the measured one, and 0.7 to 1.6 for eight in ten. Such cells' Young's moduli average about a fifth under the measured ones, so the speeds are probably a tenth low.", "longitudinal_and_transverse_speeds_km_per_s": [5.55, 3.38], "at_300_k_w_per_m_k": 0.99, "at_high_temperature_w_per_m_k": 1.1}, "thermodynamics": {"method": "Our harmonic sums over the same r²SCAN+rVV10 modes of our DFT code, at constant volume.", "known_error": "They weren't checked against measurements. They leave out anharmonicity, expansion, the glass transition and the configurational entropy.", "heat_capacity_j_per_g_k": {"100 K": 0.26, "150 K": 0.407, "200 K": 0.533, "250 K": 0.639, "300 K": 0.73, "400 K": 0.869, "500 K": 0.966, "600 K": 1.03}, "vibrational_entropy_at_300_k_j_per_k_and_mole_of_atoms": 14.1, "zero_point_energy_mev_per_atom": 105.0}, "vibrations": {"method": "Our sums over the same harmonic r²SCAN+rVV10 modes and Allen–Feldman diffusivities of our DFT code, with the cells pooled. A participation ratio is 1 where all atoms share a mode's energy equally.", "known_error": "They weren't checked against measurements. In four cells of various glasses, VASP's wavenumbers agreed within about 5 cm⁻¹ (root mean square). So small a cell describes the lowest band poorly, and overstates a localised mode's participation ratio.", "columns": ["per cent of the modes", "their mean diffusivity in mm²/s", "per cent of the conductivity at 300 K", "their mean participation ratio at Γ", "per cent of the infrared intensity at Γ, by the Born charges of every cell"], "by_wavenumber_per_cm": {"0 to 100": [6.5, 0.89, 18.3, 0.49, 0.1], "100 to 200": [11.0, 0.802, 27.3, 0.5, 0.2], "200 to 300": [11.1, 0.61, 19.5, 0.49, 0.6], "300 to 400": [12.9, 0.468, 15.4, 0.49, 3.4], "400 to 500": [12.1, 0.319, 8.7, 0.45, 11.3], "500 to 600": [5.6, 0.265, 2.8, 0.4, 2.7], "600 to 700": [4.8, 0.341, 2.5, 0.37, 2.3], "700 to 800": [6.5, 0.321, 2.5, 0.31, 4.1], "800 to 900": [7.1, 0.175, 1.2, 0.24, 5.2], "900 to 1000": [2.9, 0.054, 0.1, 0.08, 11.7], "1000 to 1100": [8.3, 0.163, 0.7, 0.21, 42.4], "1100 to 1200": [7.4, 0.259, 0.8, 0.25, 11.4], "1200 to 1300": [2.8, 0.2, 0.2, 0.11, 3.1], "1300 to 1400": [1.0, 0.022, 0.0, 0.02, 1.4]}}, "dielectric_response": {"method": "Perturbation theory in r²SCAN+rVV10 by our DFT code, on a shifted 2×2×2 mesh, with the ions' part from the harmonic modes at Γ. One soft mode can dominate that part in a cell, so these are medians over every cell.", "known_error": "These weren't themselves checked against measurements. In 356 oxide cells both constants were a median 2% above those of a method in VASP, whose static constant erred by about 25% against measured oxides. That one was 1.6 to 1.8 times too high for five of nine films with much La or Zr, and only 0.4 to 0.6 of the four highest measured constants, those of Nb₂O₅, SrTa₂O₆, LaLuO₃ and a bismuth borate.", "electronic_dielectric_constant": 2.14, "static_dielectric_constant": 3.88, "mean_born_charges_e": {"O": -1.57, "P": 3.36, "Si": 3.23}}, "run_times": ["r²SCAN+rVV10 relaxation, perturbation theory with a field and Allen–Feldman sums in our DFT code, 6 runs (98 atoms): 334 to 793 s each on 16 vCPUs (AMD EPYC)."]}